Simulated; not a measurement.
{"formula": "C14H14AgN5O2", "space_group": "P2/c", "property": "effective masses", "method": {"name": "r²SCAN+rVV10 without spin–orbit coupling or phonons, as the bare bands' conductivity masses, averaged over each edge's carriers at 300 K", "program": "The DFT code and BoltzTraP2 26.3.1"}, "notes": ["A carrier's mass is the harmonic mean over directions.", "The distance to the next band is the least at one k-point, among the states within 0.1 eV of the edge.", "A density-of-states mass gives the effective density of states at 300 K, and can lie under the conductivity mass where a band isn't parabolic.", "Values are capped at 50 mₑ. A heavier mass is only rough, and the interpolation's noise can make it far too light.", "Coordinates of k are in the reciprocal axes of the conventional cell.", "The remaining notes are on the crystal's structure and ground state.", "r²SCAN+rVV10 puts Cu's and Ag's filled d levels too high, so such a compound's gap is typically 0.6 to 1.1 eV too narrow, and can close."], "caution": "Some of these results are doubtful; see the notes after them.", "structure": {"cell": {"a": 4.799, "b": 7.219, "c": 20.662, "beta": 101.38}, "sites": [["Ag", "2e", 0, 0.1889, 0.25], ["C", "4g", 0.1782, 0.2988, 0.9593], ["C", "4g", 0.1965, 0.0951, 0.9484], ["C", "4g", 0.3178, 0.0859, 0.6739], ["C", "4g", 0.3681, 0.0289, 0.9013], ["C", "4g", 0.3985, 0.16, 0.389], ["C", "4g", 0.4251, 0.2154, 0.1529], ["C", "4g", 0.4893, 0.1529, 0.6326], ["O", "4g", 0.011, 0.494, 0.8018], ["N", "2e", 0, 0.5985, 0.25], ["N", "4g", 0.0783, 0.0326, 0.478], ["N", "4g", 0.2816, 0.0952, 0.1835], ["H", "4g", 0.046, 0.3272, 0.9952], ["H", "4g", 0.0944, 0.3693, 0.9126], ["H", "4g", 0.2022, 0.1798, 0.6999], ["H", "4g", 0.2851, 0.2621, 0.4121], ["H", "4g", 0.3921, 0.3535, 0.9776], ["H", "4g", 0.3938, 0.3608, 0.1626], ["H", "4g", 0.4911, 0.3012, 0.8726]], "relaxed_in": "r²SCAN+rVV10", "starting_structure": "a measured one from the Crystallography Open Database"}, "values": {"electron_mass_mₑ": 5.5, "electron_masses_by_direction_mₑ": {"at 17° from a": 2.4, "at 17° from the normal to the ab plane": 8.3, "along b": "over 50"}, "electron_density_of_states_mass_mₑ": 6.0, "effective_density_of_conduction_states_at_300_K_per_cm3": 3.7e+20, "conduction_bottom_at": "zone-boundary point k = (0, 0.5, 0)", "distance_to_the_next_conduction_band_eV": 0.0, "hole_mass_mₑ": "over 50", "hole_masses_by_direction_mₑ": {"along a": "over 50", "along b": "over 50", "normal to the ab plane": "over 50"}, "hole_density_of_states_mass_mₑ": 21, "effective_density_of_valence_states_at_300_K_per_cm3": 2.5e+21, "valence_top_at": "zone-boundary point k = (0.5, 0.5, 0)", "distance_to_the_next_valence_band_eV": 0.0}, "ground_state": {"method": "r²SCAN+rVV10", "program": "dft", "energy_above_hull_meV_per_atom": 332, "magnetic_order": "none"}, "notes_on_the_results": {"notes": ["Electrons, whose edge lies at the zone-boundary point k = (0, 0.5, 0): 2.44 mₑ at 17° from a, 8.31 at 17° from the normal to the ab plane and 50 along b, with a harmonic mean of 5.46. Their density-of-states mass, with all bands and valleys, is 6.04 mₑ. At the edge's own wavevector, the next band lies 0.06 eV higher. Among the states within 0.1 eV of the edge, that vertical distance falls to zero.", "Holes, whose edge lies at the zone-boundary point k = (0.5, 0.5, 0): 72 mₑ along a, 120 along b and 2700 normal to the ab plane, with a harmonic mean of 130. Their density-of-states mass, with all bands and valleys, is 21.4 mₑ. Two bands meet at the edge, to within 5 meV.", "The gap of these bands, 1.44 eV, is well under HSE06's with spin–orbit coupling, 2.54, so their edges may be other states than the real ones, or have other shapes."], "on_the_method": {"known_error": "We have no test on bands as narrow as its electrons' and holes', whose masses depend strongly on the functional, and whose real carriers often hop as small polarons."}}, "run_times": {"this_property": ["r²SCAN+rVV10 single point with band energies, 6 runs (72 atoms, 18 k-points): from 12 s (bands at 1 k-point) to 77 s (bands at 320 k-points) on 16 vCPUs (AMD EPYC), summing to 4.3 min.", "BoltzTraP2, band interpolation and Boltzmann transport (72 atoms, 4 bands, 295 irreducible k-points): 3 s on 4 vCPUs (AMD EPYC).", "Together these used 69 vCPU-minutes."]}}